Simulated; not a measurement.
{"formula": "BaSrAgSb", "space_group": "F-43m", "property": "relaxed structure and formation energy", "method": {"name": "r²SCAN+rVV10", "program": "dft"}, "notes": ["A learned potential took the relaxation's first steps, and DFT finished it. No distortion of lower symmetry was looked for, except any that an order of spins or orbitals brings, so the crystal may be unstable against one.", "The values with spin–orbit coupling rest on a further run, with no atom moved. All the others leave it out.", "The hull is built from a list of measured and predicted phases of these elements, in the same method. Most of those were relaxed by a learned potential and then loosely by DFT, which in a few left the potential's cell as it was.", "In our tests the cohesive energies of 22 transition metals missed by 0.4 eV per atom on average, and a compound carries its elements' errors in proportion.", "The formation energy is relative to bcc Ba, fcc Sr (ferromagnetic in r²SCAN+rVV10, unlike the real metal; the moments lower that metal by about 8 meV per Sr atom), fcc Ag and rhombohedral Sb.", "Our list of phases has no other structure of this formula, so none was compared."], "caution": "Some of these results are doubtful; see the notes after them.", "structure": {"cell": {"a": 8.082}, "sites": [["Ba", "4a", 0, 0, 0], ["Sr", "4b", 0.5, 0.5, 0.5], ["Ag", "4c", 0.25, 0.25, 0.25], ["Sb", "4d", 0.75, 0.75, 0.75]], "relaxed_in": "r²SCAN+rVV10", "before_relaxation": {"source": "a calculated one from the Alexandria database", "space_group": "F-43m", "cell": {"a": 8.189}, "sites": [["Ba", "4a", 0, 0, 0], ["Sr", "4b", 0.5, 0.5, 0.5], ["Ag", "4c", 0.25, 0.25, 0.25], ["Sb", "4d", 0.75, 0.75, 0.75]]}}, "values": {"formation_energy_eV_per_atom": -0.821, "energy_above_hull_meV_per_atom": 82, "cohesive_energy_eV_per_atom": 3.35, "band_gap_eV": 0.34, "gap_is_direct": false, "least_direct_gap_eV": 0.77, "density_g_per_cm3": 5.72, "volume_Å3_per_atom": 32.99, "magnetic_order": "none", "formation_energy_with_spin_orbit_eV_per_atom": -0.821, "band_gap_with_spin_orbit_eV": 0.34, "least_direct_gap_with_spin_orbit_eV": 0.71, "dimensions_of_bonding": 3, "is_polar": false, "nearest_neighbours_Å": {"Ba–Sb": 3.5, "Sr–Ag": 3.5}, "neighbours": {"Ba": "4 Sb at 3.50 Å, 4 Ag at 3.50 Å and 6 Sr at 4.04 Å", "Sr": "4 Ag at 3.50 Å, 4 Sb at 3.50 Å and 6 Ba at 4.04 Å", "Ag": "4 Sr at 3.50 Å and 4 Ba at 3.50 Å", "Sb": "4 Ba at 3.50 Å and 4 Sr at 3.50 Å"}, "lowest_mixture_of_other_formulas": [{"formula": "Ba3Sb2", "space_group": "Pnma", "share_of_atoms": 0.417, "formation_energy_eV_per_atom": -1.299, "structure_is_from": "our own calculations"}, {"formula": "SrAg2", "space_group": "Imma", "share_of_atoms": 0.306, "formation_energy_eV_per_atom": -0.263, "structure_is_from": "the Materials Project"}, {"formula": "Sr5Sb3", "space_group": "P6_3/mcm", "share_of_atoms": 0.222, "formation_energy_eV_per_atom": -1.224, "structure_is_from": "the Materials Project"}, {"formula": "SrAg5", "space_group": "P6/mmm", "share_of_atoms": 0.056, "formation_energy_eV_per_atom": -0.161, "structure_is_from": "the Materials Project"}], "energy_above_that_mixture_meV_per_atom": 82}, "notes_on_the_results": {"notes": ["With a gap as narrow as this crystal's, r²SCAN+rVV10 can put the wrong valley lowest, as it does in Ge.", "No moments survive from a start with parallel spins.", "The band gap is indirect, from a point near k = (0.4, 0.4, 0.4) to a point near k = (0.4, 0.01, 0). The least direct gap lies at a point near k = (0.41, 0.41, 0.39). Here k is in the reciprocal axes of the conventional cell.", "In r²SCAN+rVV10, a gap as narrow as this crystal's is often half the real one, or less."], "on_the_method": {"known_error": "On compounds with a large volume per atom in our tests, it missed measured formation enthalpies by 0.06 eV per atom and volumes by 1.7% on average. Its competing phases and elements may have used any of our builds. Put on one zero, their energies agreed within 0.13 meV per atom in nine of ten, but about one magnetic run in fifty ended in another state."}}, "run_times": {"relaxation_and_ground_state": ["The learned potential PET-MAD, first guess at the structure, which DFT may not use (4 atoms): 12 s on 4 vCPUs (AMD EPYC).", "r²SCAN+rVV10 single point, 6 runs (4 atoms): from 5 s (7×7×7 k-mesh) to 7 s (5×5×5 k-mesh, light settings) on 4 vCPUs (AMD EPYC), summing to 36 s.", "r²SCAN+rVV10 relaxation (4 atoms, 5×5×5 k-mesh, 4 steps): 9 s on 4 vCPUs (AMD EPYC).", "r²SCAN+rVV10 single point with band energies, 6 runs (4 atoms, 6×6×6 k-mesh): from 6 s (bands at 19 k-points) to 15 s (bands at 50 k-points) on 4 vCPUs (AMD EPYC), summing to 71 s.", "r²SCAN+rVV10+SOC single point with band energies (4 atoms, 5×5×5 k-mesh, bands at 12 k-points): 11 s on 4 vCPUs (AMD EPYC).", "Together these used 9.3 vCPU-minutes."]}}